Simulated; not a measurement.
{"formula": "ScZr3Sn", "space_group": "P-1", "property": "Mössbauer parameters", "of": {"nucleus": "119Sn"}, "method": {"name": "r²SCAN", "program": "dft", "known_error": "In our tests its isomer shifts missed 27 measured ones by 0.12 mm/s on average, and its splittings were typically a quarter off, and too large for tin(II)."}, "notes": ["The parameters are for atoms at rest. Velocities are for the γ ray of 23.87 keV. The splitting has the sign of eQVzz, for the excited level's tabulated quadrupole moment Q of −132 mb (Stone, IAEA, INDC(NDS)-0833, 2021).", "The isomer shift is against CaSnO₃ or SnO₂, from the density at the nucleus by a straight line that is fitted to the measured shifts of 27 sites. How well it ranks similar crystals hasn't been tested.", "Spin–orbit coupling is left out, which can move the gradients at and beside Sn. In our tests it moved some heavy elements' by next to nothing, and Bi's in Bi₂Se₃ by over half."], "values": {"sites": {"Sn": {"isomer_shift_mm_per_s": 1.61, "quadrupole_splitting_mm_per_s": 0.43, "Vzz_1e21_V_per_m2": -4.78, "asymmetry": 0.7, "Vzz_axis": "towards a neighbouring Zr"}}}, "structure": {"cell": {"a": 5.655, "b": 5.94, "c": 8.343, "alpha": 92.43, "beta": 109.3, "gamma": 117.07}, "sites": [["Sc", "2i", 0.0105, 0.2464, 0.448], ["Zr", "2i", 0.2124, 0.7389, 0.9558], ["Zr", "2i", 0.3691, 0.7656, 0.3459], ["Zr", "2i", 0.3951, 0.2828, 0.2454], ["Sn", "2i", 0.1907, 0.2164, 0.8418]], "relaxed_in": "r²SCAN", "starting_structure": "a calculated one from the Alexandria database"}, "ground_state": {"method": "r²SCAN", "program": "dft", "energy_above_hull_meV_per_atom": 104, "magnetic_order": "none"}, "notes_on_the_results": {"notes": ["By Löwdin's projections, Sn's valence shell holds 1.35 s and 3.21 p electrons, of which the p orbital along the axis of Vzz holds 1.10 electrons, and the two across it 1.05 each on average. These counts move charge from anions to cations, so they compare only between sites with like neighbours, and to about 0.03 electron. In our tests an imbalance of under 0.2 electron followed the gradient poorly. In a few test crystals an s electron was worth about +3.6 mm/s of shift, and a p electron −0.4."]}, "run_times": {"this_property": ["r²SCAN single point with electric field gradients, 2 runs (10 atoms): 43 s (1,890 k-points) and 47 s (924 k-points) on 16 vCPUs.", "r²SCAN single point (10 atoms, 400 k-points): 35 s on 16 vCPUs (Intel Xeon).", "Together these used 33 vCPU-minutes."]}}